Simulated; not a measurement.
{"formula": "Na2Sm2Ti3O10", "space_group": "I4/mmm", "property": "relaxed structure and formation energy", "method": {"name": "r²SCAN", "program": "our DFT code", "known_error": "On compounds of trivalent lanthanides with 4f in the core in our tests, it missed measured volumes by 1.5% and five formation enthalpies by 0.1 eV per atom on average. Its competing phases and elements may have used one too. Put on one zero, their energies agreed within 0.13 meV per atom in nine of ten, but about one magnetic run in fifty ended in another state."}, "notes": ["A learned potential took the relaxation's first steps, and DFT finished it. No distortion of lower symmetry was looked for, except any that an order of spins or orbitals brings, so the crystal may be unstable against one.", "The hull is built from a list of measured and predicted phases of these elements, in the same method. Most of those were relaxed by a learned potential and then loosely by DFT, which in a few left the potential's cell as it was.", "A label such as Ti1 counts that element's sites, in the structure's order.", "Our list of phases has no other structure of this formula, so none was compared.", "Sm is calculated as trivalent, with its 4f electrons held in the core, so their moment and levels are left out. Its PAW file is pslibrary's, regenerated with an added f projector that was set by agreement with VASP.", "Holding 4f in the core leaves false steps in formation energy from one lanthanide to the next. In our tests against measurement, and relative to La₂O₃, the sesquioxides in plain r²SCAN are bound too weakly by 0.4 eV for each Pr, 0.25 for Nd and 0.1 for Sm, and too strongly by up to 0.1 for Tb to Er and 0.2 for Tm. Gd's and Lu's, with 4f in the valence, are 0.15 and 0.2 too weak on that scale. The steps are smaller in alloys. The energy above the hull mostly cancels these steps. A frozen 4f shell overstates the lanthanides' contraction. In our r²SCAN tests against measured cells, insulators' volumes were typically 2% too large with Pr or Nd and 1 to 2% too small with Dy to Tm, against 0.5% too large with Y, La or Lu. Sm's empty 4f level may really lie below the conduction band, and narrow the gap.", "The gap in r²SCAN is usually too narrow, unless a real 4f level lies inside it."], "structure": {"cell": {"a": 3.802, "c": 28.394}, "sites": [["Na", "4e", 0, 0, 0.288], ["Sm", "4e", 0, 0, 0.4247], ["Ti", "2a", 0, 0, 0], ["Ti", "4e", 0, 0, 0.1464], ["O", "4c", 0, 0.5, 0], ["O", "4e", 0, 0, 0.0674], ["O", "4e", 0, 0, 0.2079], ["O", "8g", 0, 0.5, 0.131]], "relaxed_in": "r²SCAN", "before_relaxation": {"source": "a calculated one from the Materials Project", "space_group": "I4/mmm", "cell": {"a": 3.837, "c": 28.698}, "sites": [["Na", "4e", 0, 0, 0.2878], ["Sm", "4e", 0, 0, 0.4246], ["Ti", "2a", 0, 0, 0], ["Ti", "4e", 0, 0, 0.146], ["O", "4c", 0, 0.5, 0], ["O", "4e", 0, 0, 0.0674], ["O", "4e", 0, 0, 0.2076], ["O", "8g", 0, 0.5, 0.1308]]}}, "values": {"formation_energy_eV_per_atom": -3.243, "energy_above_hull_meV_per_atom": 46, "band_gap_eV": 2.55, "gap_is_direct": false, "least_direct_gap_eV": 2.85, "density_g_per_cm3": 5.26, "volume_Å3_per_atom": 12.07, "magnetic_order_without_4f_moments": "none", "dimensions_of_bonding": 3, "is_polar": false, "nearest_neighbours_Å": {"Ti–O": 1.75, "Na–O": 2.27, "Sm–O": 2.47}, "neighbours": {"Na": "9 O (1 at 2.27, 4 at 2.69 and 4 at 2.98 Å)", "Sm": "12 O (4 at 2.47, 4 at 2.70 and 4 at 2.86 Å) [SmO₁₂ cuboctahedron]", "Ti1": "6 O (4 at 1.90 and 2 at 1.91 Å) [TiO₆ octahedron]", "Ti2": "6 O (1 at 1.75, 4 at 1.95 and 1 at 2.24 Å) [TiO₆ octahedron, uneven bonds, angles 77 to 103°]", "O1": "2 Ti at 1.90 Å (180° apart) and 4 Sm at 2.86 Å", "O2": "2 Ti at 1.91 and 2.24 Å (180° apart) and 4 Sm at 2.70 Å", "O3": "1 Ti at 1.75 Å and 5 Na (1 at 2.27 and 4 at 2.69 Å)", "O4": "2 Ti at 1.95 Å (154° apart), 2 Sm at 2.47 Å and 2 Na at 2.98 Å"}, "shortest_distances_of_other_pairs_Å": {"Na–Ti": 3.27, "Sm–Ti": 3.36, "Na–Na": 3.45, "Sm–Sm": 3.8, "Ti–Ti": 3.8, "Na–Sm": 3.88}, "lowest_mixture_of_other_formulas": [{"formula": "Sm2Ti2O7", "space_group": "P2_1", "share_of_atoms": 0.485, "formation_energy_eV_per_atom": -3.631, "structure_is_by_analogy": true}, {"formula": "Na8Ti5O14", "space_group": "P-1", "share_of_atoms": 0.397, "formation_energy_eV_per_atom": -2.755, "structure_is_from": "the Materials Project"}, {"formula": "Sm2TiO5", "space_group": "Pnma", "share_of_atoms": 0.118, "formation_energy_eV_per_atom": -3.686, "structure_is_from": "the Materials Project"}], "energy_above_that_mixture_meV_per_atom": 46}, "notes_on_the_results": {"notes": ["Through its 9 O, Na shares faces with 4 Na, 1 Sm and 4 Ti, edges with 4 Na, and corners with 4 Na, 4 Sm and 1 Ti. Through its 12 O, Sm shares faces with 1 Na, 5 Sm and 8 Ti, and corners with 4 Na and 8 Sm. Through its 6 O, Ti1 shares faces with 8 Sm, and corners with 6 Ti (Ti–O–Ti 180°). Through its 6 O, Ti2 shares faces with 4 Na and 4 Sm, and corners with 1 Na and 5 Ti (Ti–O–Ti 154 to 180°).", "The formation energy is relative to bcc Na, rhombohedral Sm, ω-Ti (lower in r²SCAN than its usual form) and O₂ molecules.", "The relaxed crystal is itself among the listed phases, one from the Materials Project, and the Materials Project or the COD lists a sample in its space group.", "No moments survive from a start with parallel spins.", "The band gap is indirect, from the zone-boundary point k = (0.5, 0.5, 0) to Γ. The least direct gap lies at Γ. Here k is in the reciprocal axes of the conventional cell."]}, "run_times": {"relaxation_and_ground_state": ["The learned potential PET-OMat, first guess at the structure, which DFT may not use (17 atoms): 7 s on 4 vCPUs (AMD EPYC).", "Our DFT code, r²SCAN single point, 2 runs (17 atoms): 12 s (49 k-points, spin-polarised) and 16 s (200 k-points) on 4 vCPUs (AMD EPYC).", "Our DFT code, r²SCAN relaxation (17 atoms, 49 k-points, 7 steps): 19 s on 4 vCPUs (AMD EPYC).", "Our DFT code, r²SCAN single point with band energies, 2 runs (17 atoms, 49 k-points): 10 s (bands at 11 k-points) and 13 s (bands at 44 k-points) on 4 vCPUs (AMD EPYC).", "Together these used 5.1 vCPU-minutes."]}}